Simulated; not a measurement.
{"formula": "C8H8Br2CoN2S2", "space_group": "C2/c", "property": "band gap and magnetic moments under pressure", "method": {"name": "r²SCAN+rVV10, from cells of slightly less and more volume with the shape and atoms relaxed, at 0 K", "program": "dft", "known_error": "In our tests of r²SCAN on nine mostly stiff crystals without moments, the gap's dE/d ln V was on average 1.0 eV from the measured one and its dE/dP 7 meV per GPa, though a soft crystal's error per GPa can be many times that, and those tests say nothing of a magnet's slopes."}, "notes": ["Its molecules, chains or layers are only weakly bound to one another, so the modulus, and any slope per GPa, is rough.", "The remaining notes are on the crystal's structure and ground state.", "Without a U, the gap in r²SCAN+rVV10 of a compound with moments on an open d shell can be several times too narrow.", "r²SCAN+rVV10 can choose the wrong magnetic order, or give one to a crystal that really has none."], "caution": "Some of these results are doubtful; see the notes after them.", "structure": {"cell": {"a": 10.464, "b": 15.94, "c": 7.299, "beta": 103.33}, "sites": [["N", "8f", 0.2496, 0.1562, 0.1246], ["H", "4e", 0, 0.3346, 0.25], ["H", "4e", 0, 0.645, 0.25], ["H", "8f", 0.1619, 0.1854, 0.0756], ["H", "8f", 0.1983, 0.4115, 0.4121], ["H", "8f", 0.1872, 0.3159, 0.7649], ["Co", "4e", 0, 0.8788, 0.25], ["C", "4e", 0, 0.4025, 0.25], ["C", "4e", 0, 0.577, 0.25], ["C", "8f", 0.1112, 0.4457, 0.3421], ["C", "8f", 0.1131, 0.4665, 0.8398], ["C", "8f", 0.2346, 0.4215, 0.9284], ["S", "8f", 0.1505, 0.0285, 0.9055], ["Br", "8f", 0.081, 0.2102, 0.5401]], "relaxed_in": "r²SCAN+rVV10", "starting_structure": "a measured one from the Crystallography Open Database"}, "values": {"gap_slope_with_pressure_meV_per_GPa": -89.3, "gap_slope_with_log_volume_eV": 1.12, "least_direct_gap_slope_with_log_volume_eV": 0.72, "log_moment_slope_with_log_volume": 0.06, "hydrostatic_bulk_modulus_GPa": 12.6}, "ground_state": {"method": "r²SCAN+rVV10", "program": "dft", "energy_above_hull_meV_per_atom": 226, "band_gap_eV": 1.5, "magnetic_order": "antiferromagnetic"}, "notes_on_the_results": {"notes": ["With 2% less and more volume (steps of 0.02 in ln V), and the shape and atoms relaxed, in the same magnetic order, the pressure changes by +0.27 and −0.23 GPa, which is a bulk modulus of 12.6 GPa. Each 1% of volume changes a by 0.27%, b by 0.29% and c by 0.58%, and the angles too.", "The r²SCAN+rVV10 gap changes by −22 meV when squeezed and by +23 meV when stretched, so dE/d ln V is 1.12 eV and dE/dP is −89.3 meV per GPa.", "The least direct gap changes by −15 meV when squeezed and by +14 meV when stretched, so its dE/d ln V is 0.72 eV and its dE/dP is −57.5 meV per GPa.", "The integral of the spin density's size, which is 0.13 μB per atom, changes by −0.14% when squeezed and by +0.11% when stretched, so d ln m/d ln V is 0.06.", "A slope of under 1 eV in the volume is within the method's error, so even its sign is unsure."]}, "run_times": {"this_property": ["r²SCAN+rVV10 relaxation in a fixed cell, 9 runs (46 atoms, 80 k-points, spin-polarised): from 63 s (1 step) to 3.9 min (8 steps) on 16 vCPUs (AMD EPYC), summing to 22 min.", "r²SCAN+rVV10 single point with band energies, 3 runs (46 atoms, 80 k-points, spin-polarised): from 54 s (bands at 37 k-points) to 67 s (bands at 40 k-points) on 16 vCPUs (AMD EPYC), summing to 3.1 min.", "Together these used 6.6 vCPU-hours."]}}